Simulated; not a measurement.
{"formula": "BaSnS3", "space_group": "Pnma", "property": "point defect", "of": {"defect": "S on Sn's site"}, "method": {"name": "HSE06 supercell at one k-point, with the atoms held where r²SCAN+rVV10 left them after a search in PBEsol, and corrected for its size", "program": "VASP 6.6.1, with our DFT code for the band gap and the permittivities, and pydefect 0.10.1 for the correction"}, "notes": ["Charges from +2 to 0 were calculated, in a supercell of 80 atoms whose images lie 11.6 Å apart. There, at one mean-value k-point, away from Γ, VASP relaxed ten defect structures with PBEsol, and then, with r²SCAN+rVV10, the best at each charge that the defect held. A relaxation stops, often at its first step in the second functional, once it is predicted to gain under 4 meV more in the first or 8 meV in the second, and that gain is counted. One that runs out of steps may have up to 50 meV left. The size correction (after Kumagai and Oba) uses a static permittivity of 12 to 20 by axis.", "VASP then ran HSE06 on one of the defect's structures and on the perfect cell, with the atoms held. Those are the states that were stable in r²SCAN or might become so, and the hybrid hasn't tested any other charge. The valence-band top is the perfect cell's highest level, moved by r²SCAN's step from its k-point to the true top, and the gap of 1.7 eV is HSE06's by our DFT code. These values leave out spin–orbit coupling, which hardly changes the ground state's gap.", "Only the nearest neighbours are listed, so longer bonds may be left out.", "The remaining notes are on the crystal's structure and ground state.", "The gap in r²SCAN+rVV10 is typically 20 to 30% too narrow, by our tests."], "caution": "Some of these results are doubtful; see the notes after them.", "structure": {"cell": {"a": 8.533, "b": 3.933, "c": 14.56}, "sites": [["Ba", "4c", 0.0775, 0.25, 0.174], ["Sn", "4c", 0.3322, 0.25, 0.9427], ["S", "4c", 0.21, 0.25, 0.7903], ["S", "4c", 0.3387, 0.25, 0.5025], ["S", "4c", 0.4719, 0.25, 0.1011]], "relaxed_in": "r²SCAN+rVV10", "starting_structure": "a calculated one from the Materials Project"}, "values": {"host_band_gap_eV": 1.69, "stable_charges": [0], "further_charges_may_be_stable": true, "transition_levels": []}, "ground_state": {"method": "r²SCAN+rVV10", "program": "our DFT code", "energy_above_hull_meV_per_atom": 0, "magnetic_order": "none"}, "notes_on_the_results": {"notes": ["The defect is neutral at every Fermi level, with no level found in the gap. No positive state was found to be stable in the gap. No negative state was found to be stable in the gap.", "Counting from the valence-band top, the study from r²SCAN+rVV10's energies, in the same gap, has no level in the gap.", "At a charge of 0, it has 3 S at 2.10 to 2.18 Å, where Sn had 6 S at 2.45 to 2.66 Å (of which 3 S are now 2.90 to 3.07 Å away), and lies 0.3 Å off the site.", "No run was made at a negative charge, since the search stops where PBEsol shows no level of the defect's own for more electrons, so such a state isn't ruled out."], "on_the_method": {"known_error": "This sort of defect wasn't checked systematically, but donors' levels deeper than 0.1 eV were 0.3 eV from measured ones on average, and anion vacancies' 0.5 eV."}}, "run_times": {"this_property": ["Our DFT code, r²SCAN single point, 2 runs (20 atoms): 16 s (20 k-points) and 21 s (84 k-points) on 4 vCPUs (AMD EPYC).", "Our DFT code, r²SCAN single point with band energies, 2 runs (20 atoms, 20 k-points): 7 s (bands at 25 k-points) and 12 s (bands at 46 k-points) on 16 vCPUs (AMD EPYC).", "Our DFT code, r²SCAN single point with band energies (20 atoms, 20 k-points, bands at 7 k-points): 9 s on 4 vCPUs (AMD EPYC).", "Our DFT code, HSE06 single point with band energies (20 atoms, 32 k-points, bands at 4 k-points): 2.7 min on 32 vCPUs (AMD EPYC).", "Our DFT code, r²SCAN single point with band energies (20 atoms, 42 k-points, bands at 4 k-points): 19 s on 4 vCPUs (AMD EPYC).", "Our DFT code, r²SCAN DFPT Γ-point phonons, permittivity and Born charges with their ground state (20 atoms, 48 k-points, further k-points of its own for the field's response): 87 s on 16 vCPUs (AMD EPYC).", "pydefect, finite-size charge corrections, 5 runs: 2 to 3 s each on 4 vCPUs (AMD EPYC), summing to 12 s.", "Its runs, timed or not, include those on the perfect crystal, and the semilocal search for the defect's structures."]}}